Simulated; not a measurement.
{"formula": "Cs2RbIrCl6", "space_group": "Fm-3m", "property": "electric field gradients and quadrupole couplings", "method": {"name": "r²SCAN+rVV10", "program": "dft", "known_error": "In our tests on 74 crystals, 83 quadrupole couplings of various elements lay typically 10% from the measured ones, and within 25% four times in five, though small ones can be far off."}, "notes": ["The gradients are for atoms at rest. Vzz is the tensor's principal value of largest size. A coupling is the size of eQVzz/h, for the isotope's tabulated quadrupole moment Q (Stone, IAEA, INDC(NDS)-0833, 2021).", "Spin–orbit coupling is left out, which can move the gradients at and beside Ir. In our tests it moved some heavy elements' by next to nothing, and Bi's in Bi₂Se₃ by over half.", "The remaining notes are on the crystal's structure and ground state.", "In our tests on compounds of Rh, Ir, Pd, Pt or Au with oxygen or a halogen, the gap in r²SCAN+rVV10 was typically 30 to 50% narrower than HSE06's, which may itself be too wide.", "With spin–orbit coupling a gap in r²SCAN+rVV10 is usually too narrow, so it needn't be nearer the real one than the gap without."], "structure": {"cell": {"a": 10.725}, "sites": [["Cs", "8c", 0.25, 0.25, 0.25], ["Rb", "4a", 0, 0, 0], ["Ir", "4b", 0.5, 0.5, 0.5], ["Cl", "24e", 0.2812, 0, 0]], "relaxed_in": "r²SCAN+rVV10", "starting_structure": "a calculated one from the Alexandria database"}, "values": {"sites": {"Cs": {"Vzz_1e21_V_per_m2": 0.0}, "Rb": {"Vzz_1e21_V_per_m2": 0.0}, "Ir": {"Vzz_1e21_V_per_m2": 0.0}, "Cl": {"Vzz_1e21_V_per_m2": 18.3, "asymmetry": 0.0, "Vzz_axis": "along ⟨100⟩ (towards a neighbouring Ir)", "isotope": "35Cl", "quadrupole_coupling_size_MHz": 36.2, "highest_NQR_line_MHz": 18.1}}}, "ground_state": {"method": "r²SCAN+rVV10", "program": "dft", "energy_above_hull_meV_per_atom": 8, "magnetic_order": "none"}, "notes_on_the_results": {"notes": ["Among the atoms of Cl, Vzz lies along 3 different directions.", "By Löwdin's projections, Cl's p orbital along the axis of Vzz holds 1.63 electrons, and the two across it 1.91 each on average. These counts move charge from anions to cations, so they compare only between sites with like neighbours, and to about 0.03 electron. In our tests such counts followed large changes of a gradient, but not always those of about 10%."]}, "run_times": {"this_property": ["r²SCAN+rVV10 single point with electric field gradients (10 atoms, 5×5×5 k-mesh): 12 s on 4 vCPUs (Intel Xeon).", "r²SCAN+rVV10 single point (10 atoms, 5×5×5 k-mesh): 13 s on 4 vCPUs (Intel Xeon).", "Together these used 1.7 vCPU-minutes."]}}